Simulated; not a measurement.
{"formula": "AgMg2GaTe4", "space_group": "I-42m", "property": "quasiparticle band gap", "method": {"name": "G₀W₀ from r²SCAN, without phonons or spin–orbit coupling, but for the values that name the coupling", "program": "dft", "known_error": "In our tests on 16 compounds of silver, whose filled d levels lie near the valence top, G₀W₀ from r²SCAN was 0.2 eV narrower than the measured gap on average."}, "notes": ["For the gap with spin–orbit coupling, each band edge is moved as the coupling moves it in r²SCAN.", "The DFT code gives the quasiparticle levels, and our own scripts extrapolate them in plane waves and k-points and interpolate them onto a denser mesh of k-points."], "values": {"band_gap_eV": 2.57, "gap_type": "direct", "valence_top_at": "Γ", "conduction_bottom_at": "Γ", "least_direct_gap_eV": 2.57, "numerical_error_eV": 0.06, "quasiparticle_weight_at_valence_top": 0.77, "quasiparticle_weight_at_conduction_bottom": 0.79, "gap_between_the_same_states_in_r²SCAN_eV": 1.78, "gap_between_the_same_states_with_bare_exchange_eV": 7.6, "band_gap_with_spin_orbit_eV": 2.37, "least_direct_gap_with_spin_orbit_eV": 2.37}, "structure": {"cell": {"a": 6.403, "c": 12.398}, "sites": [["Ag", "2a", 0, 0, 0], ["Mg", "4d", 0, 0.5, 0.25], ["Ga", "2b", 0, 0, 0.5], ["Te", "8i", 0.2383, 0.2383, 0.3792]], "relaxed_in": "r²SCAN+rVV10", "starting_structure": "a calculated one from the Alexandria database"}, "ground_state": {"method": "r²SCAN+rVV10", "program": "dft", "energy_above_hull_meV_per_atom": 15, "band_gap_eV": 1.75, "band_gap_with_spin_orbit_eV": 1.55, "magnetic_order": "none"}, "notes_on_the_results": {"notes": ["G₀W₀ starts from r²SCAN without rVV10, whose gap on this structure is 1.78 eV.", "On 32 k-points, with the screening and the empty bands cut off at 100 eV, G₀W₀'s gap is an unconverged 2.49 eV. Extrapolating the mesh, from 16 and 32 points, changes that by +0.04 eV. Extrapolating the basis, by runs with harder PAW files and cutoffs of up to 260 eV on a coarser mesh, and by a remainder that is fitted to higher cutoffs in small cells, changes it by +0.04 eV. The numerical error is about ±0.06 eV, mostly from the basis."]}, "run_times": {"this_property": ["G₀W₀@r²SCAN quasiparticle energies with their ground state, 5 runs (8 atoms): from 10 s (4 k-points, 635 bands, 100 eV screening cutoff) to 46 s (4 k-points, 1,285 bands, 165 eV screening cutoff) on 4 vCPUs (AMD EPYC), summing to 2.5 min.", "G₀W₀@r²SCAN quasiparticle energies with their ground state (8 atoms, 4 k-points, 2,482 bands, 260 eV screening cutoff): 33 s on 16 vCPUs (AMD EPYC).", "r²SCAN+rVV10 single point with band energies (8 atoms, 36 k-points, bands at 5 k-points): 6 s on 4 vCPUs (AMD EPYC).", "r²SCAN single point, 2 runs (8 atoms): 10 s (36 k-points) and 12 s (147 k-points) on 4 vCPUs (AMD EPYC).", "r²SCAN single point with band energies, 2 runs (8 atoms, 36 k-points): 8 s (bands at 3 k-points) and 14 s (bands at 39 k-points) on 4 vCPUs (AMD EPYC).", "r²SCAN+SOC single point with band energies (8 atoms, 36 k-points, with a search for the band edges over many further k-points): 73 s on 4 vCPUs (Intel Xeon Platinum 8175M).", "r²SCAN single point with band energies (8 atoms, 36 k-points, bands at 1 k-point): 5 s on 4 vCPUs (Intel Xeon 6975P-C).", "r²SCAN+rVV10 single point with band energies (8 atoms, 36 k-points, bands at 1 k-point): 6 s on 4 vCPUs (Intel Xeon 6975P-C).", "Together these used 28 vCPU-minutes."]}}